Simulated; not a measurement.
{"formula": "LiEuTiO4", "space_group": "Pbcm", "property": "band gap and magnetic moments under pressure", "method": {"name": "r²SCAN, from cells of slightly less and more volume with the shape and atoms relaxed, at 0 K", "program": "dft", "known_error": "In our tests of r²SCAN on nine mostly stiff crystals without moments, the gap's dE/d ln V was on average 1.0 eV from the measured one and its dE/dP 7 meV per GPa, though a soft crystal's error per GPa can be many times that, and those tests say nothing of a magnet's slopes."}, "notes": ["The remaining notes are on the crystal's structure and ground state.", "r²SCAN puts Eu's filled 4f levels too high, which narrows the gap of a compound of divalent Eu or closes it, and its volume can be 5% too small. It also binds trivalent Eu too weakly, by about 0.6 eV for each Eu atom beyond its usual error, in our test against measurement.", "Beside the open 4f shell of trivalent Ce, Eu or Yb, the gap in r²SCAN usually opens at the 4f levels, and was 4 to 8 times too narrow in our tests on five oxides.", "r²SCAN can choose the wrong magnetic order, or give one to a crystal that really has none."], "caution": "The crystal's structure or ground state is in some doubt; see the notes after the results.", "values": {"gap_slope_with_pressure_meV_per_GPa": 14.3, "gap_slope_with_log_volume_eV": -1.48, "least_direct_gap_slope_with_log_volume_eV": -1.48, "log_moment_slope_with_log_volume": 0.09, "hydrostatic_bulk_modulus_GPa": 103}, "structure": {"cell": {"a": 11.447, "b": 5.384, "c": 5.307}, "sites": [["Li", "4c", -0.0135, 0.25, 0], ["Eu", "4d", 0.3813, 0.5221, 0.25], ["Ti", "4d", 0.2122, 0.0081, 0.25], ["O", "4c", 0.2615, 0.25, 0], ["O", "4c", 0.7649, 0.25, 0], ["O", "4d", 0.0581, 0.0245, 0.25], ["O", "4d", 0.4239, 0.9453, 0.25]], "relaxed_in": "r²SCAN", "starting_structure": "a measured one from the Crystallography Open Database"}, "ground_state": {"method": "r²SCAN", "program": "dft", "energy_above_hull_meV_per_atom": 50, "band_gap_eV": 0.09, "magnetic_order": "ferromagnetic", "kind_of_order_is_decided_in_this_method": false}, "notes_on_the_results": {"notes": ["With 1% less and more volume (steps of 0.01 in ln V), and the shape and atoms relaxed, in the same magnetic order, the pressure changes by +1.04 and −1.02 GPa, which is a bulk modulus of 103 GPa. Each 1% of volume changes a by 1.07%, b by −0.06% and c by 0.00%.", "The r²SCAN gap changes by +14 meV when squeezed and by −15 meV when stretched, so dE/d ln V is −1.48 eV and dE/dP is 14.3 meV per GPa.", "The gap stays direct, so the least direct gap has nearly the same slope.", "The integral of the spin density's size, which is 0.91 μB per atom, changes by −0.09% when squeezed and by +0.09% when stretched, so d ln m/d ln V is 0.09. The net moment doesn't change.", "The remaining notes are on the crystal's structure and ground state.", "Its Eu has a moment of about 6 μB, which marks it as trivalent, or nearly so. The real trivalent ion has no moment in its ground state, since its orbital moment, which is left out here, cancels its spin. r²SCAN also puts its one empty majority-spin 4f level at or just above the Fermi level, which closes any real gap or makes it far too narrow.", "The magnetic order is undecided, since the lowest states are too close to rank with confidence."]}, "run_times": {"this_property": ["r²SCAN relaxation in a fixed cell, 6 runs (28 atoms, 294 k-points, spin-polarised): from 56 s (1 step) to 2.6 min (6 steps) on 16 vCPUs (AMD EPYC), summing to 12 min.", "r²SCAN single point with band energies, 3 runs (28 atoms, 294 k-points, bands at 154 k-points, spin-polarised): 53 to 82 s each on 16 vCPUs (AMD EPYC), summing to 3.6 min.", "Together these used 4.1 vCPU-hours."]}}